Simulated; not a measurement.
{"formula": "Sr2ScGaO5", "space_group": "Ima2", "property": "point defect", "of": {"defect": "Mg on Ga's site"}, "method": {"name": "r²SCAN supercell at one k-point, searched from several starting structures in PBEsol, relaxed in VASP, given its energies by single points in our DFT code, corrected for its size, and set against HSE06's band edges", "program": "VASP 6.6.1 for the supercells' structures, with our DFT code for their energies, our DFT code for the band edges and the permittivity, and pydefect 0.10.1 for the correction", "known_error": "Twenty-four acceptors' levels were 0.26 eV from measured ones on average, and mostly too deep, and localised holes were up to 0.8 eV too deep; formation energies were 0.5 eV off for Schottky and Frenkel pairs, nearly all in halides, and a like calculation of neutral oxygen vacancies was 0.8 eV off. All those tests but the oxygen vacancies' had VASP's energies for the supercells, and not our DFT code's. The cells weren't relaxed again in our DFT code, which would usually change the energies only slightly. A capture's relaxation and emission peak are more sensitive to that."}, "notes": ["Charges from +1 to −1 were calculated, in a supercell of 90 atoms whose images lie 11.8 Å apart. There, at one mean-value k-point, away from Γ, VASP relaxed ten defect structures with PBEsol, and then, with r²SCAN, the best at each charge that the defect held. A relaxation stops, often at its first step in the second functional, once it is predicted to gain under 4 meV more in the first or 8 meV in the second, and that gain is counted. One that runs out of steps may have up to 50 meV left. The size correction (after Kumagai and Oba) uses a static permittivity of 12 to 21 by axis.", "The remaining notes are on the crystal's structure and ground state.", "The gap in r²SCAN is typically 20 to 30% too narrow, by our tests."], "caution": "Some of these results are doubtful; see the notes after them.", "structure": {"cell": {"a": 15.112, "b": 5.925, "c": 5.697}, "sites": [["Sr", "8c", 0.1116, 0.0205, 0], ["Sc", "4a", 0, 0, 0.4937], ["Ga", "4b", 0.25, 0.5722, 0.0238], ["O", "4b", 0.25, 0.6592, 0.3447], ["O", "8c", 0.012, 0.7465, 0.2459], ["O", "8c", 0.1441, 0.0663, 0.4721]], "relaxed_in": "r²SCAN", "starting_structure": "a calculated one from the Materials Project"}, "values": {"host_band_gap_eV": 4.5, "stable_charges": null, "transition_levels": [{"charges": "0/-1", "above_valence_band_eV": null, "below_conduction_band_eV": null}], "formation_energy_with_fermi_level_at_valence_band_top_eV": {"+1": null, "0": 1.25, "-1": 1.97}, "formation_energy_with_fermi_level_in_mid_gap_eV": -0.28, "growth_for_these_energies": {"favours_the_defect": "most", "chemical_potentials_from_elements_at_0_K_eV": {"Mg": -4.85, "Ga": -4.35}, "in_equilibrium_with": ["O₂ gas at 1000 K and 1 bar", "solid SrSc₂O₄ from the Materials Project", "solid MgO from the Materials Project", "solid SrO from the Materials Project"]}, "unpaired_electrons": {"0": 1, "-1": 0}, "capture_of_a_carrier": {"charge_before": 0, "captures": "electron", "zero_phonon_line_eV": 3.79, "relaxation_energy_eV": 1.12, "mean_phonon_energy_meV": 51, "huang_rhys_factor": 21.8, "classical_barrier_to_nonradiative_capture_eV": 1.6, "emission_peak_if_radiative_eV": 2.67, "emission_width_at_300_K_eV": 0.65}}, "ground_state": {"method": "r²SCAN", "program": "our DFT code", "energy_above_hull_meV_per_atom": 0, "magnetic_order": "none"}, "notes_on_the_results": {"notes": ["Aligned by the mean electrostatic potential, HSE06's valence-band top lies 0.76 eV below r²SCAN's, and its conduction-band bottom 0.33 eV above r²SCAN's, whose gap is 3.41 eV with the supercell's settings. Unless it is said below, a deep level stays put while those edges move, so its depth changes by that edge's shift.", "The formation energies and levels are from single points in our DFT code with r²SCAN, at the same k-point, on the structures that VASP relaxed: the perfect cell's and the defect's at charges of +1 and −1, and also as the trapped hole distorts it. The elements' energies are our DFT code's too, as the chemical potentials are. The structures, the spins, the orbitals that decide which states count and the relaxation that follows a capture are VASP's. So are r²SCAN's own gap and band edges above, and the energy by which the perfect crystal traps a carrier, which therefore compares only roughly with the energies here.", "At the level (0/−1) the hole is localised on a single O (one with 1 Mg, 1 Sc and 3 Sr neighbours). Its energy is taken from the orbital that it empties, in the distorted cell with that orbital filled, since r²SCAN would spread it out, and moves with the valence-band top from r²SCAN to HSE06. It isn't known whether the defect can turn positive, since no starting structure put a second hole into the first one's distortion.", "At a charge of −1, it has 4 O at 1.92 to 1.98 Å, where Ga had 4 O at 1.82 to 1.90 Å. At a charge of 0 the defect has the localised hole. 75% of its orbital is on one O, with 9% on another O nearby. The first O's bond to Mg, of 1.92 Å, lengthens by 0.05 Å, its bond to Sc, of 2.09 Å, lengthens by 0.18 Å, and its 3 bonds to Sr, of 2.45 to 3.02 Å, lengthen by between 0.07 and 0.16 Å.", "At a charge of +1 it or the atoms near it can rearrange, but the best such structure that was found didn't come out stable: it has 4 O at 1.83 to 2.04 Å, where Ga had 4 O at 1.82 to 1.90 Å, and lies 0.4 Å off the site, and one O atom has moved 1.6 Å off its site, and two O have formed a bond of 1.50 Å.", "At a charge of 0 the defect can capture an electron from the conduction-band bottom, which frees 3.79 eV. The atoms then move, by 2.7 amu^½ Å in mass-weighted distance, and give 1.12 eV to phonons, so the emission peaks at 2.67 eV. Of that relaxation, 0.38 eV is the correction for the cell's size, mostly for the ions' polarisation beyond it. The motion and its forces are only those within the cell. By the forces that set off that motion, the phonons' mean energy is 51 meV, and so the Huang–Rhys factor is 22. That makes the band 0.56 eV wide at half its height in the cold, and 0.65 eV at 300 K. The two states' parabolas cross 1.6 eV up, which is the classical barrier to capture without light. Any error in HSE06's gap passes into these energies. Stiff modes rule the phonons' mean energy, so the Huang–Rhys factor is a lower bound. The electron is taken from its band's edge, though by this method it first traps itself in this crystal, by perhaps 0.18 eV, which would lower the zero-phonon line by as much. In our tests in GaN, this method's emission peaks were 0.15 to 0.9 eV too low.", "By this method a hole also traps itself in the perfect crystal, by 0.45 eV, so no more than the rest of its depth binds it to the defect.", "O₂ is taken as no richer than at 1000 K and 1 bar, and all else is at 0 K. With the Fermi level less than 2.53 eV below the conduction-band bottom its energy is below zero, so it would form until it had pushed the Fermi level back.", "Only the nearest neighbours are listed, so longer bonds may be left out. HSE06 often makes so wide a gap too narrow, by a few tenths of an eV or, in the widest, by over 2 eV, so levels may lie further from one edge or both than is given, and one just inside the true gap may be missed. The edges' error also passes into the formation energies of charged states, and of those with a shallow or localised carrier.", "With two or more holes, this defect may have a lower structure than the search found, since two O atoms can then bond, and not every pair was tried. So the values that this is likeliest to change aren't given, and the others are for the structures that were found."]}, "run_times": {"this_property": ["Our DFT code, r²SCAN single point (18 atoms, 32 k-points): 11 s on 4 vCPUs (AMD EPYC).", "Our DFT code, HSE06 single point (18 atoms, 32 k-points): 54 s on 16 vCPUs (AMD EPYC).", "Our DFT code, r²SCAN single point with band energies (18 atoms, 75 k-points, bands at 4 k-points): 16 s on 4 vCPUs (AMD EPYC).", "Our DFT code, r²SCAN DFPT Γ-point phonons, permittivity and Born charges with their ground state (18 atoms, 32 k-points, further k-points of its own for the field's response): 6.7 min on 4 vCPUs (AMD EPYC 7R43).", "pydefect, finite-size charge corrections, 15 runs: 2 to 3 s each on 4 vCPUs, summing to 36 s.", "Our DFT code, r²SCAN single point, 4 runs (90 atoms, 1 k-point): from 58 s (charged cell) to 76 s on 4 vCPUs (Intel Xeon), summing to 4.3 min.", "Our DFT code, r²SCAN single point with band energies (18 atoms, 75 k-points, bands at 15 k-points): 19 s on 4 vCPUs (Intel Xeon).", "Its runs, timed or not, include those on the perfect crystal, and any on an element, but not those behind its hull of competing phases."]}}